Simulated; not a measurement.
{"formula": "Ba3Zn4Ga4", "space_group": "Immm", "property": "electric field gradients and quadrupole couplings", "method": {"name": "r²SCAN", "program": "dft", "known_error": "In our tests on 74 crystals, 83 quadrupole couplings of various elements lay typically 10% from the measured ones, and within 25% four times in five, though small ones can be far off."}, "notes": ["The gradients are for atoms at rest. Vzz is the tensor's principal value of largest size. A coupling is the size of eQVzz/h, for the isotope's tabulated quadrupole moment Q (Stone, IAEA, INDC(NDS)-0833, 2021). A site's number counts its element's sites in the structure's order."], "caution": "Some of these results are doubtful; see the notes after them.", "values": {"sites": {"Ba1": {"Vzz_1e21_V_per_m2": 8.4, "asymmetry": 0.15, "isotope": "137Ba", "quadrupole_coupling_size_MHz": 48.0, "highest_NQR_line_MHz": 24.1}, "Ba2": {"Vzz_1e21_V_per_m2": -3.4, "asymmetry": 0.6, "isotope": "137Ba", "quadrupole_coupling_size_MHz": 19.4, "highest_NQR_line_MHz": 10.3}, "Zn1": {"Vzz_1e21_V_per_m2": -1.01, "asymmetry": 0.64, "isotope": "67Zn", "quadrupole_coupling_size_MHz": 2.97, "highest_NQR_line_MHz": 0.834}, "Zn2": {"Vzz_1e21_V_per_m2": 8.69, "asymmetry": 0.14, "isotope": "67Zn", "quadrupole_coupling_size_MHz": 25.6, "highest_NQR_line_MHz": 7.66}, "Ga1": {"Vzz_1e21_V_per_m2": 4.21, "asymmetry": 0.36, "Vzz_axis": "along b", "isotope": "69Ga", "quadrupole_coupling_size_MHz": 17.4, "highest_NQR_line_MHz": 8.88}, "Ga2": {"Vzz_1e21_V_per_m2": 0.74, "asymmetry": 0.01, "Vzz_axis": "along c (towards a neighbouring Zn)", "isotope": "69Ga", "quadrupole_coupling_size_MHz": 3.05, "highest_NQR_line_MHz": 1.52}}}, "structure": {"cell": {"a": 4.546, "b": 4.69, "c": 26.3}, "sites": [["Ba", "2a", 0, 0, 0], ["Ba", "4j", 0.5, 0, 0.1518], ["Zn", "4i", 0, 0, 0.25], ["Zn", "4j", 0.5, 0, 0.4008], ["Ga", "4i", 0, 0, 0.451], ["Ga", "4j", 0.5, 0, 0.3004]], "relaxed_in": "r²SCAN", "starting_structure": "a calculated one from the Alexandria database"}, "ground_state": {"method": "r²SCAN", "program": "dft", "energy_above_hull_meV_per_atom": 62, "magnetic_order": "none"}, "notes_on_the_results": {"notes": ["At Ga2, a coarser mesh of k-points changes the gradient by 16%.", "By Löwdin's projections, Ga1's p orbital along the axis of Vzz holds 0.79 electrons, and the two across it 0.88 each on average; Ga2's p orbital along the axis of Vzz holds 0.97 electrons, and the two across it 0.96 each on average. These counts move charge from anions to cations, so they compare only between sites with like neighbours, and to about 0.03 electron. In our tests an imbalance of under 0.2 electron followed the gradient poorly.", "At Ba1, Ba2, Zn1 and Zn2, a coarser mesh of k-points may change the gradient by up to a quarter, or by 0.04 × 10²¹ V/m² where it is small."]}, "run_times": {"this_property": ["r²SCAN single point with electric field gradients (11 atoms, 675 k-points): 21 s on 16 vCPUs (AMD EPYC).", "r²SCAN single point with electric field gradients (11 atoms, 324 k-points): 41 s on 4 vCPUs (AMD EPYC).", "r²SCAN single point (11 atoms, 324 k-points): 66 s on 4 vCPUs (AMD EPYC).", "Together these used 13 vCPU-minutes."]}}